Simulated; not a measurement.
{"formula": "BaNi4Sb2", "space_group": "R-3m", "property": "electric field gradients and quadrupole couplings", "method": {"name": "r²SCAN", "program": "our DFT code", "known_error": "In our tests on 74 crystals, 83 quadrupole couplings of various elements lay typically 10% from the measured ones, and within 25% four times in five, though small ones can be far off."}, "notes": ["The gradients are for atoms at rest. Vzz is the tensor's principal value of largest size. A coupling is the size of eQVzz/h, for the isotope's tabulated quadrupole moment Q (Stone, IAEA, INDC(NDS)-0833, 2021). A site's number counts its element's sites in the structure's order.", "Spin–orbit coupling is left out, which can move the gradients at and beside Sb. In our tests it moved some heavy elements' by next to nothing, and Bi's in Bi₂Se₃ by over half."], "caution": "Some of these results are doubtful; see the notes after them.", "structure": {"cell": {"a": 4.166, "c": 26.471}, "sites": [["Ba", "3a", 0, 0, 0], ["Ni", "6c", 0, 0, 0.1456], ["Ni", "6c", 0, 0, 0.4544], ["Sb", "6c", 0, 0, 0.2401]], "relaxed_in": "r²SCAN", "starting_structure": "a guess, made by putting other elements into a known structure and scaling its cell"}, "values": {"sites": {"Ba": {"Vzz_1e21_V_per_m2": -7.17, "asymmetry": 0.0, "isotope": "137Ba", "quadrupole_coupling_size_MHz": 40.9, "highest_NQR_line_MHz": 20.5}, "Ni1": {"Vzz_1e21_V_per_m2": 1.09, "asymmetry": 0.0, "isotope": "61Ni", "quadrupole_coupling_size_MHz": 4.29, "highest_NQR_line_MHz": 2.14}, "Ni2": {"Vzz_1e21_V_per_m2": 0.15, "asymmetry": 0.0, "isotope": "61Ni", "quadrupole_coupling_size_MHz": 0.602, "highest_NQR_line_MHz": 0.301}, "Sb": {"Vzz_1e21_V_per_m2": -9.58, "asymmetry": 0.0, "Vzz_axis": "along c (towards a neighbouring Ni)", "isotope": "121Sb", "quadrupole_coupling_size_MHz": 126, "highest_NQR_line_MHz": 37.7}}}, "ground_state": {"method": "r²SCAN", "program": "our DFT code", "energy_above_hull_meV_per_atom": 53, "magnetic_order": "none"}, "notes_on_the_results": {"notes": ["By Löwdin's projections, Sb's p orbital along the axis of Vzz holds 1.29 electrons, and the two across it 1.23 each on average. These counts move charge from anions to cations, so they compare only between sites with like neighbours, and to about 0.03 electron. In our tests an imbalance of under 0.2 electron followed the gradient poorly.", "The gradient at Ni1 and Ni2 is less sure than the known error says. In our repeats of gradients over 0.3 × 10²¹ V/m² that passed our other checks, our DFT code's and VASP's sizes differed by over a quarter at 17 of 48 sites of Ni and 12 of 44 of Ir, against 4% of all others.", "At Ba, Ni1 and Ni2, a coarser mesh of k-points may change the gradient by up to a quarter, or by 0.04 × 10²¹ V/m² where it is small."]}, "run_times": {"this_property": ["Our DFT code, r²SCAN single point with electric field gradients (7 atoms, 3,200 k-points): 18 s on 16 vCPUs (AMD EPYC).", "Our DFT code, r²SCAN single point with electric field gradients (7 atoms, 1,350 k-points): 28 s on 4 vCPUs (AMD EPYC).", "Our DFT code, r²SCAN single point (7 atoms, 722 k-points): 29 s on 4 vCPUs (AMD EPYC).", "Together these used 8.6 vCPU-minutes."]}}